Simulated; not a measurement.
{"formula": "Sb5Se8", "space_group": "F-43m", "property": "orbital make-up of the electronic states", "method": {"name": "r²SCAN+rVV10, with Löwdin's projections of the states", "program": "our DFT code", "known_error": "In our tests on 61 crystals, our DFT code and VASP agreed within 0.05 eV on a centre and 1 point on a share nine times in ten, but another choice of orbitals often changes a share by 10 to 60% of itself, and typically moves a centre by 0.1 eV, or by 0.3 for an early metal's d and 0.7 for a metal's p."}, "notes": ["Our DFT code projects the states on free atoms' orbitals, made orthogonal by Löwdin's method, and our own script averages over energy, so counts and shares are approximate.", "A shell's centre is the mean energy of the middle 80% of its filled states, over all its element's atoms, and its marks are the means around their 10% and 90% points. Its count includes its share of the bonds, so a formally empty shell has one too.", "Energies are from the Fermi level, and states are counted down to −17 eV. A shell may have gaps between its marks, so its centre is a mean and needn't be a level. Weight in a distant band can pull a mark far out, and the centre too.", "Densities of states are of both spins, and are converged to about 5%, except beside narrow peaks and in dips. Those at the Fermi level are averaged over about 0.1 eV, so beside a steep edge they take in its tail.", "The rest of the states lies in shells that aren't named, such as most elements' outer s, or in no orbital, as between the atoms.", "These states are calculated without spin–orbit coupling, which would split Sb 5p and Se 4p."], "values": {"filled_shells": {"Sb 5s": {"electrons_per_atom": 1.9, "centre_eV": -8.96, "lower_mark_eV": -13.6, "upper_mark_eV": -1.5}, "Sb 5p": {"electrons_per_atom": 2.5, "centre_eV": null, "lower_mark_eV": null, "upper_mark_eV": -2.5}, "Se 4p": {"electrons_per_atom": 4.5, "centre_eV": -3.07, "lower_mark_eV": -6.3, "upper_mark_eV": -1.1}}, "states_at_the_fermi_level_per_eV_per_atom": 0.43, "mean_states_per_eV_per_atom_in_ranges_from_the_fermi_level": {"−1.5 to 0 eV": 0.37, "−0.3 to 0 eV": 0.24, "0 to 0.3 eV": 0.26, "0 to 1.5 eV": 0.22}, "shares_at_the_fermi_level_percent": {"Se 4p": 64, "Sb 5s": 21, "Sb 5p": 10, "the rest": 5}, "states_at_the_fermi_level_per_eV_per_atom_of_its_element": {"Sb 5s": 0.23, "Sb 5p": 0.11, "Se 4p": 0.44}}, "structure": {"cell": {"a": 11.732}, "sites": [["Sb", "4a", 0, 0, 0], ["Sb", "16e", 0.3839, 0.3839, 0.3839], ["Se", "16e", 0.1276, 0.1276, 0.1276], ["Se", "16e", 0.619, 0.619, 0.619]], "relaxed_in": "r²SCAN+rVV10", "starting_structure": "a calculated one from the Alexandria database"}, "ground_state": {"method": "r²SCAN+rVV10", "program": "our DFT code", "energy_above_hull_meV_per_atom": 93, "magnetic_order": "none"}, "notes_on_the_results": {"notes": ["Part of Sb 5p lies far down, among the s bands, which pull its lower mark down to −12.0 eV, and can pull its centre too, which comes out at −4.82 eV, so neither is given as a value.", "Within 1.5 eV of the Fermi level the density of states, per eV and atom and averaged over about 0.1 eV, is highest (0.74) at −1.00 eV. It stays above half of that from −1.53 to −0.63 eV, which reaches beyond those 1.5 eV. Unaveraged, it is under 0.002, as in a gap or a very light band, from about +0.18 to +0.98 eV."]}, "run_times": {"this_property": ["Our DFT code, r²SCAN+rVV10 single point with density of states (13 atoms, 6×6×6 k-mesh, 10×10×10 k-mesh for the density of states): 45 s on 16 vCPUs (AMD EPYC)."]}}